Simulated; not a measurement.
{"formula": "SnO2", "space_group": "P4_2/mnm", "property": "sound speeds, the Debye temperature, and rough estimates of the thermal conductivity", "method": {"name": "Christoffel's equation for sound, starting from the crystal as relaxed in PBEsol", "program": "dft", "run_in": "PBEsol", "by_quantity": ["Debye temperature, longitudinal speed of sound, transverse speed of sound: PBEsol, from the elastic constants"], "in_general": "The elastic constants, from strained cells in the ground state's own method, give the speeds and the Debye temperature. Cahill's model gives the conductivity of a glass, and Slack's formula a rough one for the crystal, with no scattering calculated and the anharmonicity guessed from Poisson's ratio. In our test on 51 measured crystals, with r²SCAN's elastic constants, Slack's was typically off by a factor of 2.6, either way. The ground state's own program gives the stresses. Our own scripts fit the elastic constants to them, and apply the published formulas."}, "structure": {"cell": {"a": 4.769, "c": 3.212}, "sites": [["Sn", "2a", 0, 0, 0], ["O", "4f", 0.3063, 0.3063, 0]], "relaxed_in": "PBEsol", "starting_structure": "a measured one from the Crystallography Open Database"}, "values": {"longitudinal_sound_speed_of_a_polycrystal_in_km/s": 6.72, "shear_sound_speed_of_a_polycrystal_in_km/s": 3.59, "Debye_mean_of_the_sound_speeds_in_km/s": 3.9, "highest_sound_speed_in_any_direction_in_km/s": 7.68, "lowest_sound_speed_in_any_direction_in_km/s": 2.24, "acoustic_impedance_of_a_polycrystal_in_MRayl": 46.0, "Debye_temperature_from_the_elastic_constants_in_K": 505, "least_lattice_thermal_conductivity_at_300_K_by_Cahill's_model_in_W/(m_K)": 1.2, "lattice_thermal_conductivity_at_300_K_by_Slack's_formula_in_W/(m_K)": 14.9}, "notes_on_the_results": {"notes": ["Sound, from the elastic constants by the DFT code's PBEsol: in a polycrystal 6.72 km/s lengthwise and 3.59 in shear, from a bulk modulus of 191 GPa, a shear modulus of 88.4 GPa and a density of 6.85 g/cm³. Its acoustic impedance is 46.0 MRayl.", "The three waves' speeds in km/s are 5.79, 5.29 and 3.61 along a; 7.68, 3.61 and 3.61 along c. Over all directions they range from 2.24 to 7.68.", "Debye temperature: 505 K, from a mean speed of 3.90 km/s, which is over the single crystal's directions and weights the slowest waves most.", "Cahill's model gives 1.20 W/(m K) at 300 K for the conductivity that its lattice would have as a glass, which is roughly the least that it could have.", "Slack's formula gives 15 W/(m K) at 300 K, for 6 atoms in the primitive cell and a Grüneisen parameter of 1.77, which is only guessed from Poisson's ratio, 0.30. No scattering of phonons was calculated."]}, "run_times": {"this_calculation": ["PBEsol relaxation in a fixed cell for the elastic constants, 2 runs (6 atoms, 648 k-points, 4 steps): 7 to 8 s each on 16 vCPUs (Intel Xeon).", "PBEsol relaxation in a fixed cell for the elastic constants, 2 runs (6 atoms, 648 k-points, 3 steps): 10 to 39 s each on 4 vCPUs (Intel Xeon).", "Together these used 7.3 vCPU-minutes."]}}